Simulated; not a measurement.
{"formula": "CaAlSiH", "space_group": "P3m1", "property": "second-order optical susceptibility", "method": {"name": "r²SCAN perturbation theory to third order, for the electrons at low frequency with the ions held", "program": "The DFT code, with our own scripts for the figures over directions", "known_error": "In our tests on CdTe, ZnGeP₂, GaAs and ZnO, whose gaps in r²SCAN are under 1.5 eV, the largest entries were 1.2, 1.2, 1.35 and 3.2 times those measured with infrared light (ZnO's by Zu et al., arXiv:2304.14532), and a smaller entry was far rougher."}, "notes": ["The response has local fields but no excitons, and keeps r²SCAN's own gap, which is about 0.8 eV on its k-mesh, though a mesh can miss the band edges.", "d is half of χ⁽²⁾, in Voigt's notation with x along a and z along c. Symmetry, and Kleinman's at low frequency, gives the entries that aren't listed, and all change sign in the inverted crystal.", "A powder's d is Kurtz and Perry's root mean square over orientations, which ignores phase matching. The largest d is a size, without its sign."], "structure": {"cell": {"a": 4.126, "c": 4.732}, "sites": [["Ca", "1a", 0, 0, 0], ["Al", "1b", "1/3", "2/3", 0.4578], ["Si", "1c", "2/3", "1/3", 0.5671], ["H", "1b", "1/3", "2/3", 0.0916]], "relaxed_in": "r²SCAN", "starting_structure": "a calculated one from the Materials Project"}, "values": {"powder_d_pm_per_V": 142, "largest_d_with_pump_and_harmonic_polarised_alike_pm_per_V": 281, "light_polarised_for_that_d": "along c", "d_pm_per_V": {"d33": 281, "d31": 48.5, "d22": 16.4}, "refractive_indices_for_light_polarised": {"across c": 3.572, "along c": 3.288}, "miller_ratio_pm_per_V": 0.103}, "ground_state": {"method": "r²SCAN", "program": "dft", "energy_above_hull_meV_per_atom": 5, "magnetic_order": "none"}, "notes_on_the_results": {"notes": ["Miller's ratio is the powder's d over the cube of the mean linear susceptibility. The run bounds its own numerical error at 0.06 pm/V in an entry of d.", "The remaining notes are on the crystal's structure and ground state.", "At its size, the gap in r²SCAN is typically 20 to 40% too narrow, by our tests, and can be under half the real one."]}, "run_times": {"this_property": ["r²SCAN DFPT Raman tensors and χ⁽²⁾ with their ground state (4 atoms, 180 k-points, 900-point k-mesh for the density and further k-points of its own for the field's response): 92 s on 16 vCPUs (AMD EPYC)."]}}